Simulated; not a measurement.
{"formula": "KTl3In2Br6", "space_group": "C2/m", "property": "Bader charges", "method": {"name": "r²SCAN+rVV10, with Bader's analysis of the density", "program": "our DFT code", "known_error": "In our tests on over 100 crystals, our DFT code's and VASP's mean charges of an element differed by 0.01 e in the median, and by about 0.3 e at most, in perchlorates, where our DFT code's match a calculation with all the electrons."}, "notes": ["A Bader charge is not an oxidation state: in a salt it's usually smaller, and in an alloy it also counts how the atoms share the space.", "Our own script averages the atoms' charges, and gives any maximum of the density on a bond between two like atoms of a non-metal or metalloid to those atoms.", "The values leave out spin–orbit coupling.", "The remaining notes are on the crystal's structure and ground state.", "Without spin–orbit coupling, the gap in r²SCAN+rVV10 of a halide of Tl or Pb is typically about 10% too narrow.", "With spin–orbit coupling a gap in r²SCAN+rVV10 is usually too narrow, so it needn't be nearer the real one than the gap without."], "values": {"mean_charges_e": {"K": 0.84, "Tl": 0.67, "In": 0.72, "Br": -0.71}, "mean_basin_volumes_Å3": {"K": 21.6, "Tl": 33.0, "In": 31.7, "Br": 40.4}}, "structure": {"cell": {"a": 8.071, "b": 13.949, "c": 8.034, "beta": 109.46}, "sites": [["K", "2a", 0, 0, 0], ["Tl", "2d", 0, 0.5, 0.5], ["Tl", "4h", 0, 0.1677, 0.5], ["In", "4g", 0, 0.3336, 0], ["Br", "4i", 0.2458, 0, 0.7508], ["Br", "8j", 0.2456, 0.165, 0.2437]], "relaxed_in": "r²SCAN+rVV10", "starting_structure": "a calculated one from the Alexandria database"}, "ground_state": {"method": "r²SCAN+rVV10", "program": "our DFT code", "energy_above_hull_meV_per_atom": 42, "magnetic_order": "none"}, "run_times": {"this_property": ["Our DFT code, r²SCAN+rVV10 single point with Bader charges (12 atoms, 96 k-points): 20 s on 16 vCPUs (Intel Xeon)."]}}